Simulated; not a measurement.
{"formula": "Cs2AgVS4", "space_group": "Fddd", "property": "the gap's shift by zero-point motion and by warming, and its slope", "method": {"name": "the gap with temperature, starting from the crystal as relaxed in r²SCAN+rVV10", "program": "VASP 6.6.1; our DFT code; the learned potential PET-OMAD; the learned potential PET-MAD", "settings": {"functional": "r2SCAN"}, "run_in": "r²SCAN", "in_general": "Second-order perturbation theory (Allen, Heine and Cardona, non-adiabatic) shifts the ground state's band edges by PBEsol's or r²SCAN's harmonic phonons, corrected for long polar waves. Thermal expansion comes from a learned potential, which relaxes the crystal itself, and its effect from the ground state's method. Anharmonicity, spin–orbit coupling and excitons are omitted. PBE's zero-point shifts mostly lie within 25% of measured ones (Miglio and others, 2020), and slopes are usually too gentle. A run that names no functional takes r²SCAN where the tool allows that for the crystal, and otherwise PBEsol. In our tests on 15 crystals, r²SCAN's zero-point shifts were 40% over measured ones at the median. PBEsol's shifts are ABINIT's or Quantum ESPRESSO 7.5's, with our own pseudopotentials. r²SCAN's are VASP's, from displaced supercells. Our scripts join the sums and work out α, the expansion, supercells' force constants and, outside ABINIT, the longest waves."}, "caution": "Some of these results are doubtful; see the notes after them.", "structure": {"origin_choice": 2, "cell": {"a": 5.812, "b": 13.916, "c": 23.981}, "sites": [["Cs", "16g", 0.125, 0.125, 0.4448], ["Ag", "8a", 0.125, 0.125, 0.125], ["V", "8b", 0.125, 0.125, 0.625], ["S", "32h", 0.0799, 0.2823, 0.9283]], "relaxed_in": "r²SCAN+rVV10", "starting_structure": "a measured one from the Crystallography Open Database"}, "values": {"zero-point_shift_of_the_gap_with_r²SCAN's_phonons_in_meV": null, "shift_of_the_gap_at_300_K_from_the_static_crystal's_with_r²SCAN's_phonons_in_meV": null, "change_of_the_gap_with_temperature_near_300_K_with_r²SCAN's_phonons_in_meV/K": null, "change_of_the_gap_with_temperature_near_300_K_at_a_fixed_lattice_with_r²SCAN's_phonons_in_meV/K": null, "zero-point_shift_of_the_gap_at_a_fixed_lattice_with_r²SCAN's_phonons_in_meV": null, "shift_of_the_gap_at_300_K_at_a_fixed_lattice_with_r²SCAN's_phonons_in_meV": null, "band_gap_at_300_K_with_r²SCAN's_phonons_in_eV": null, "Fröhlich_coupling_α_of_the_more_strongly_coupled_carrier_with_r²SCAN's_phonons": null}, "notes_on_the_results": {"notes": ["The gap with temperature, by the non-adiabatic theory of Allen, Heine and Cardona in VASP, with r²SCAN's electrons and harmonic phonons in the ground state's own cell: not settled. In r²SCAN a phonon branch is imaginary or nearly so between the wave vectors that were calculated. Either the crystal is close to a distortion or the interpolation fails, and harmonic averages can't be trusted. What was calculated follows, but may be far off, and counts as no value. Between the ground state's band edges this calculation has a gap of 1.63 eV.", "At a fixed lattice, zero-point motion moves the valence edge (at a point near k = (0.52, 0, 0.05)) by +86 meV and the conduction edge (at Γ) by −110, and so the gap by −196. At 300 K these are +140, −236 and −376 meV.", "For comparison, the long-range field of polar phonons alone would bind a hole by 65 meV (α = 3.9, with ⟨√m⟩² = 1.8 electron masses), and an electron by 101 meV (α = 6, with ⟨√m⟩² = 4.5 electron masses). That is Fröhlich's αħω, with ε∞ = 4.1, ε₀ = 6.7 and a mean polar phonon of 17 meV. The Born charges and ε∞ are by perturbation theory in our DFT code, with r²SCAN.", "The phonons' mean energy is 22 meV. The atoms' root mean square displacements along one axis at 0 and 300 K are, in pm: S 6.0 and 15.1; V 4.5 and 12.2; Ag 5.2 and 16.9; Cs 5.3 and 18.0.", "The thermal expansion is by the quasi-harmonic approximation to first order, in the learned potential PET-OMAD, on a structure that the potential relaxed and DFT didn't. Put on the ground state's own cell, it changes the volume by +0.74% at 0 K and +3.62% at 300 K, by which temperature it has changed a by +0.41%, b by +0.57% and c by +2.61%. In r²SCAN+rVV10 that moves the gap by −9 and −19 meV, with a slope of −0.046 meV/K near 300 K. A second learned potential, PET-MAD, gives its own expansion, likewise of a structure that it relaxed, by which the gap in r²SCAN+rVV10 moves by −10 and −36 meV, with a slope of −0.102 meV/K. Such potentials' expansions are typically 10 to 20% off measurement, and they often err on which axis expands more.", "In all, the gap lies −205 meV from the static crystal's at 0 K, and −395 meV at 300 K. Near 300 K it changes by −0.858 meV/K: −0.813 by vibrations and −0.046 by expansion. With r²SCAN+rVV10's static gap of 1.61 eV, that leaves 1.22 eV at 300 K. None of these shifts is settled.", "The phonons were calculated in one supercell, of 48 atoms and with one wave vector for its electrons, and interpolated to a mesh of 14×14×14, with a correction for longer polar waves. Halving that mesh moves the shifts at 0 and 300 K by 16 and 9 meV, and the slope by 0.03 meV/K. An electron couples so strongly that it may well trap itself, which this theory leaves out. The sum's broadening, of 20 meV, makes the polar phonons' part of the slope a tenth or two too steep. The valence edge's shift was taken 0.06 Å⁻¹ from it, at the nearest point that the sums' meshes hold, which makes it less sure. Some phonons come out imaginary or next to zero from the interpolation, and the imaginary ones are left out. Cs moves so far that anharmonicity, which is left out, probably matters at 300 K.", "A second run, in a wider supercell, could outlast the 20 hours that a run is given here."], "on_the_method": {"caveats": ["A second learned potential, PET-MAD, gives its own expansion, likewise of a structure that it relaxed, by which the gap in r²SCAN+rVV10 moves by −10 and −36 meV, with a slope of −0.102 meV/K. Such potentials' expansions are typically 10 to 20% off measurement, and they often err on which axis expands more."]}}, "run_times": {"this_calculation": ["Our DFT code, r²SCAN single point (16 atoms, 40 k-points): 11 s on 4 vCPUs (AMD EPYC).", "Our DFT code, r²SCAN DFPT permittivity and Born charges with their ground state (16 atoms, 40 k-points, further k-points of its own for the field's response): 18 s on 16 vCPUs (Intel Xeon).", "The learned potential PET-OMAD, relaxation, and quasi-harmonic phonons in supercells (16-atom unit cell): 2.5 min on 4 vCPUs (AMD EPYC).", "Our DFT code, r²SCAN+rVV10 single point, 7 runs (16 atoms, 80 k-points): 5 to 23 s each on 16 vCPUs, summing to 64 s.", "Our DFT code, r²SCAN+rVV10 single point with band energies, 7 runs (16 atoms, 20 k-points): from 5 s (bands at 24 k-points) to 18 s (bands at 23 k-points) on 16 vCPUs, summing to 57 s.", "Our DFT code, r²SCAN+rVV10 single point with band energies (16 atoms, 20 k-points, bands at 1 k-point): 6 s on 4 vCPUs (AMD EPYC).", "The learned potential PET-MAD, relaxation, and quasi-harmonic phonons in supercells (16-atom unit cell): 3.1 min on 4 vCPUs (AMD EPYC)."]}}